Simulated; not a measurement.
{"formula": "Ba2BiFeS5", "space_group": "Pnma", "property": "a calculation that gave no result", "of": "relaxed structure and ground state", "method": {"name": "LAK", "program": "VASP 6.6.1", "in_general": "The crystal is relaxed with density functional theory in VASP, a plane-wave PAW code, using LAK, a meta-GGA functional, with spin. DFT starts from a learned potential's guess (PET-MAD or PET-OMat) where that lies near the starting structure, and from the starting structure too where the guess goes far. A few collinear magnetic orders are tried wherever a moment survives, and the relaxation keeps the starting symmetry unless such an order lowers it. All this is at 0 K, for perfectly ordered crystals, without zero-point energy, spin–orbit coupling, a Hubbard U or long-range dispersion forces. VASP gives the energies, forces and stresses, and our own optimiser moves the atoms and the cell, with the stress corrected for the finite cutoff."}, "notes": ["Its times may leave out other runs that it had begun."], "structure": {"relaxed_in": null, "starting_structure": "a measured one from the Crystallography Open Database", "before_relaxation": {"space_group": "Pnma", "cell": {"a": 12.121, "b": 8.913, "c": 8.837}, "sites": [["Ba", "8d", 0.1774, 0.0089, 0.1166], ["Bi", "4c", 0.4827, 0.25, 0.9673], ["Fe", "4c", 0.4052, 0.25, 0.3279], ["S", "4c", 0.0054, 0.25, 0.963], ["S", "4c", 0.2249, 0.25, 0.3835], ["S", "4c", 0.2854, 0.25, 0.8737], ["S", "8d", 0.0552, 0.5457, 0.6815]]}}, "notes_on_the_results": {"notes": ["It was stopped before it finished."]}, "run_times": {"this_calculation": ["The learned potential PET-OMat, first guess at the structure, which DFT may not use (36 atoms): 11 s on 4 vCPUs (AMD EPYC).", "VASP, LAK single point, 12 runs (spin-polarised): from 8.8 min (36 atoms, 4 k-points, light settings) to 46 min (72 atoms, 2 k-points, light settings) on 16 vCPUs, summing to 6.2 h.", "VASP, LAK single point (36 atoms, 4 k-points, light settings): 22 min on 4 vCPUs (Intel Xeon).", "VASP, LAK single point, 2 runs (72 atoms, 12 k-points, spin-polarised): 1.9 to 4.7 h each on 32 vCPUs.", "The learned potential PET-OMat, finite-difference Hessian to precondition DFT's relaxation (36 atoms): 9 s on 4 vCPUs (AMD EPYC).", "VASP, LAK relaxation (36 atoms, 8 k-points, spin-polarised, 8 steps): 2.7 h on 16 vCPUs (AMD EPYC).", "VASP, LAK single point with band energies, unfinished, 2 runs (72 atoms, 12 k-points, spin-polarised): 2.7 to 4.7 h each on 32 vCPUs (Intel Xeon).", "VASP, check of an input that wasn't run, unfinished: 2 s on 32 vCPUs (AMD EPYC).", "Together these used 593 vCPU-hours."]}}